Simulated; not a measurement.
{"formula": "W2SeS3", "space_group": "P-6m2", "property": "effective masses", "method": {"name": "r²SCAN+rVV10 without spin–orbit coupling or phonons, as the bare bands' conductivity masses, averaged over each edge's carriers at 300 K", "program": "The DFT code and BoltzTraP2 26.3.1", "known_error": "In our tests against HSE06 with spin–orbit coupling, r²SCAN's mean masses were 8% off for the electrons of 12 semiconductors and 13% off for the holes of nine, which were mostly too light."}, "notes": ["A carrier's mass is the harmonic mean over directions.", "The distance to the next band is the least at one k-point, among the states within 0.1 eV of the edge.", "Spin–orbit coupling on its heavy atoms can change the masses markedly.", "The remaining notes are on the crystal's structure and ground state.", "With spin–orbit coupling a gap in r²SCAN+rVV10 is usually too narrow, so it needn't be nearer the real one than the gap without."], "caution": "Some of these results are doubtful; see the notes after them.", "structure": {"cell": {"a": 3.2, "c": 25.322}, "sites": [["W", "1a", 0, 0, 0], ["W", "1b", 0, 0, 0.5], ["W", "2h", "1/3", "2/3", 0.2457], ["Se", "2h", "1/3", "2/3", 0.4328], ["S", "2g", 0, 0, 0.1844], ["S", "2g", 0, 0, 0.307], ["S", "2h", "1/3", "2/3", 0.0613]], "relaxed_in": "r²SCAN+rVV10", "starting_structure": "a calculated one from the Alexandria database"}, "values": {"electron_mass_mₑ": 0.47, "electron_masses_by_direction_mₑ": {"in the ab plane": 0.32, "along c": 7.1}, "electron_density_of_states_mass_mₑ": 2.2, "effective_density_of_conduction_states_at_300_K_per_cm3": 8.1e+19, "conduction_bottom_at": "K", "distance_to_the_next_conduction_band_eV": 0.0, "hole_mass_mₑ": 0.74, "hole_masses_by_direction_mₑ": {"in the ab plane": 0.64, "along c": 1.1}, "hole_density_of_states_mass_mₑ": 0.77, "effective_density_of_valence_states_at_300_K_per_cm3": 1.7e+19, "valence_top_at": "Γ", "distance_to_the_next_valence_band_eV": 0.02}, "ground_state": {"method": "r²SCAN+rVV10", "program": "dft", "energy_above_hull_meV_per_atom": 10, "magnetic_order": "none"}, "notes_on_the_results": {"notes": ["Three bands meet at the conduction bottom.", "With spin–orbit coupling the valence top is at K, so the holes' masses may differ from these.", "The remaining notes are on the crystal's structure and ground state.", "The crystal's relaxation began in space group P3m1 with 12 atoms in the primitive cell, and ended within 0.03 Å of the higher symmetry of space group P-6m2.", "At its size, the gap in r²SCAN+rVV10 is typically 20 to 40% too narrow, by our tests, and can be under half the real one."]}, "run_times": {"this_property": ["r²SCAN+rVV10 single point with band energies, 3 runs (12 atoms, 49 k-points): from 8 s (bands at 1 k-point) to 18 s (bands at 42 k-points) on 4 vCPUs (AMD EPYC), summing to 43 s.", "r²SCAN+rVV10 single point with band energies, 4 runs (12 atoms, 49 k-points): from 13 s (bands at 129 k-points) to 29 s (bands at 320 k-points) on 16 vCPUs (AMD EPYC), summing to 87 s.", "BoltzTraP2, band interpolation and Boltzmann transport (12 atoms, 6 bands, 370 irreducible k-points): 32 s on 4 vCPUs (Intel Xeon).", "Together these used 28 vCPU-minutes."]}}